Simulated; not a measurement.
{"series": "The intrinsic stacking fault on (1 1 1) in fcc Au(1−x)Sn(x)", "what_changes": "the composition", "about": "These values are gathered from the members' own records, and the series may have further members that aren't given here. A pair of members is compared in the methods that have both. The methods disagree on it if two put it in opposite orders, each by more than any stated margin, and it's otherwise too close to tell if one is within that margin. Signs are counted likewise. A percentage is null where the mean size is within the margin. Agreement between methods doesn't show that they're right.", "quantities": [{"quantity": "the fault's energy, in mJ/m²", "methods_and_checks": ["r²SCAN relaxed a member in the DFT code, with plane waves and PAW, and any other functional is a single point on that structure, scaled to its own volume but for HSE06 and TASK. The changes from the pure host missed their check against six measured alloys, of Cu, Ag, Ni and Ge. All fell, as measured, but five fell too far, and the median error was 91% (19 mJ/m²). In Cu that can take the energy below zero, where the measured ones stay positive. The one semiconductor was GeSi, whose measured change is within its own error. Real alloys needn't be random."], "members": [{"member": "x = 0", "r2SCAN": 30.5, "PBEsol": 33.0, "RPBE": 24.3}, {"member": "x = 0.083", "note": "Its 3 quasirandom cells span 3.9 mJ/m².", "r2SCAN": -5.5, "PBEsol": -14.5, "RPBE": -6.1}], "agreement": {"margin": 3.0, "all methods": {"on_each_member's_sign": {"agree": 2, "disagree": 0}, "on_each_pair's_order": {"agree": 1, "disagree": 0}}, "PBEsol against r2SCAN": {"on_each_member's_sign": {"agree": 2, "disagree": 0}, "on_each_pair's_order": {"agree": 1, "disagree": 0}, "mean_difference": -3.25, "mean_absolute_difference_as_percent_of_the_mean_size": 31.9, "mean_absolute_difference_in_changes_between_members_as_percent_of_their_mean_size": 31.9}, "RPBE against r2SCAN": {"on_each_member's_sign": {"agree": 2, "disagree": 0}, "on_each_pair's_order": {"agree": 1, "disagree": 0}, "mean_difference": -3.4, "mean_absolute_difference_as_percent_of_the_mean_size": 18.9, "mean_absolute_difference_in_changes_between_members_as_percent_of_their_mean_size": 15.6}}}]}